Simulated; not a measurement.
{"formula": "BaIn3", "space_group": "Cmcm", "property": "plasma frequency and Fermi velocity", "method": {"name": "r²SCAN", "program": "The DFT code and BoltzTraP2 26.3.1", "known_error": "In our tests on 28 metals, its plasma frequencies missed the measured ones by 13% in the median and were mostly too high, most of all in the magnets Fe and FeSn, at 1.7 and 2.6 times the measured."}, "notes": ["BoltzTraP2 interpolated the bands from 7222 irreducible k-points. The sums over the Fermi surface are at 300 K, without spin–orbit coupling. The plasma frequency is Drude's, unscreened. All electrons are taken to have one mean free path λ, which isn't calculated. Correlations that make electrons heavier are left out."], "structure": {"cell": {"a": 5.078, "b": 12.434, "c": 7.844}, "sites": [["Ba", "4c", 0, 0.0893, 0.25], ["In", "4c", 0, 0.7965, 0.25], ["In", "8f", 0, 0.379, 0.0543]], "relaxed_in": "r²SCAN", "starting_structure": "a calculated one from the Alexandria database"}, "values": {"plasma_frequency_eV": 3.58, "rms_fermi_velocity_1e5_m_per_s": 6.13, "resistivity_times_mean_free_path_1e-16_ohm_m2": 25.6, "lowest_plasma_frequency_eV": 3.01, "highest_plasma_frequency_eV": 4.02, "resistivity_times_mean_free_path_along_best_axis_1e-16_ohm_m2": 20.1, "resistivity_times_mean_free_path_along_worst_axis_1e-16_ohm_m2": 34.3}, "ground_state": {"method": "r²SCAN", "program": "dft", "energy_above_hull_meV_per_atom": 74, "magnetic_order": "none"}, "notes_on_the_results": {"notes": ["The plasma frequency is 4.02 eV along c, 3.64 along b and 3.01 along a, with a root mean square of 3.58. On their own k-mesh, these sums have 0.40 states per eV and atom at the Fermi level.", "The resistivity times λ is 20.1 × 10⁻¹⁶ Ω m² along c, 26.1 along b and 34.3 along a, with a harmonic mean of 25.6."]}, "run_times": {"this_property": ["r²SCAN single point with band energies (8 atoms, 192 k-points, bands at 60 k-points): 38 s on 4 vCPUs (Intel Xeon).", "r²SCAN single point with band energies, 12 runs (8 atoms, 192 k-points): from 5 s (bands at 172 k-points) to 75 s (bands at 2,407 k-points) on 16 vCPUs, summing to 6.7 min.", "BoltzTraP2, band interpolation and Boltzmann transport, 5 runs (8 atoms, 6 bands): from 3 s (60 irreducible k-points) to 43 s (2,570 irreducible k-points) on 4 vCPUs (AMD EPYC), summing to 65 s.", "BoltzTraP2, band interpolation and Boltzmann transport (8 atoms, 6 bands, 7,222 irreducible k-points): 3.4 min on 32 vCPUs (AMD EPYC).", "Together these used 3.7 vCPU-hours."]}}